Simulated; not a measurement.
{"material": "NiZn on Ge(110)", "family": "metallic compounds on silicon and germanium", "design": {"semiconductor": "Ge", "face": "(110)", "contact": "NiZn"}, "name": "NiZn on Ge(110)", "semiconductor": "Ge", "semiconductor_face": "(110)", "contact": "NiZn", "contact_structure": "relaxed from COD 1538139", "contact_space_group": "P4/mmm", "spin": "none, so any magnetic order is left out", "terminating_element": null, "segregated_element": null, "method": "Periodic cells of alternating semiconductor and contact, each with two interfaces and its own orientation of the contact, which takes the strain. The learned potential PET-MAD chose each cell's endings and arrangement. Our DFT code then relaxed all but the semiconductor's middle in r²SCAN (PAW, 480 eV). A barrier joins r²SCAN's Fermi level to the bulk's HSE06 band edges through the electrostatic potential in that middle, with spin–orbit coupling in the valence edge. It and the interface energy are means of the cell's two interfaces. The interface energy is against the bulk semiconductor and the strained contact, whose strain energy is the learned potential's, at the chemical potentials given, which are in the middle of any range that is left free, and against the pure element for any added atoms. That with no reservoir has each cell at the potentials that favour it least, of those that the two crystals allow. A relaxation has settled once its forces are under 0.12 eV/Å and the next step promises under 0.03 eV, or once they are under 0.35 eV/Å and two steps have gained under 0.03 eV.", "check_against_measurements": {"summary": "This method failed its comparison with measurements on such contacts. Against published barriers of 12 compound contacts on Si and Ge, half of them sputtered nitrides and most with one reading, it was 0.30 eV off (root mean square). The difference between two contacts was 0.36 eV off, which is worse than the 0.26 eV of predicting none, and had the right sign in only 7 of 18 pairs that differ by 0.2 eV or more. Three of the nitrides, including the worst miss, had an amorphous layer at the interface, which the calculation lacks, but it fails without them too. SiGe and interface energies are unchecked. So these values are this method's, and aren't known to be a real contact's.", "properties": {}}, "known_limit": "In the comparison with measurements, six of the seven contacts on Ge whose electron barriers were calculated under 0.35 eV measure 0.49 to 0.60 eV. So a low calculated electron barrier on Ge, or a high one for holes, is probably not a real contact's.", "notes": ["every interface is clean and at 0 K; the search lets the outer 3 to 4 Å of each crystal mix, which for a reactive metal can take up most or all of the contact, as that may be only 11 Å thick", "the search is short and can miss the lowest arrangement, and the barriers have no image lowering or band bending", "the k-mesh is shifted to leave out the zone's centre, so states at a band's very edge aren't sampled; a negative barrier means that the Fermi level lies in the band, and its size is rough", "VASP supplied the band edges' small steps from the k-mesh to the true extrema, and the spin–orbit shift"], "caution": "Some of these results are doubtful; see the notes after them.", "electron_barrier_eV": 0.41, "hole_barrier_eV": 0.24, "hse06_band_gap_eV": 0.65, "interface_energy_J_per_m2": 0.67, "interface_energy_with_no_reservoir_J_per_m2": 0.89, "values_are": "means over the cells", "cells_without_a_result": 0, "barrier_standard_error_eV": 0.07, "barrier_standard_error_is": "from the 0.14 eV by which such a contact's cells usually scatter", "chemical_potentials_against_the_elements_eV": {"Ge": 0.0, "Ni": -0.25, "Zn": -0.25}, "cells": [{"contact_face": "(100)", "contact_strains_percent": [5.5, -5.8], "area_angstrom2": 68.3, "formula": "Ge78Ni48Zn44", "electron_barrier_eV": 0.31, "hole_barrier_eV": 0.34, "interface_energy_J_per_m2": 0.61, "k_mesh": [6, 2, 1], "largest_force_eV_per_angstrom": 0.029, "relaxation_settled": true, "thickest_mixed_layer_angstrom": 0.0, "contact_atoms": 92, "contact_atoms_over_3.6_angstrom_from_the_semiconductors": 60, "structure_from_the_learned_potential": {"lattice_angstrom": [[0.0, 5.676, 0.0], [-12.04, 0.0, 0.0], [2.997, -0.013, 41.259]], "species": ["Ni", "Ni", "Ni", "Ni", "Ni", "Ni", "Ni", "Ni", "Zn", "Zn", "Zn", "Zn", "Zn", "Zn", "Zn", "Zn", "Ni", "Ni", "Ni", "Ni", "Ni", "Ni", "Ni", "Ni", "Zn", "Zn", "Ge", "Ge", "Ge", "Ge", "Ge", "Ge", "Ge", "Ge", "Ge", "Ge", "Ge", "Ge", "Ge", "Ge", "Ge", "Ge", "Ge", "Ge", "Ge", "Ge", "Ge", "Ge", "Ge", "Ge", "Ge", "Ge", "Ge", "Ge", "Ge", "Ge", "Ge", "Ge", "Ge", "Ge", "Ge", "Ge", "Ge", "Ge", "Ge", "Ge", "Ge", "Ge", "Ge", "Ge", "Ge", "Ge", "Ge", "Ge", "Ge", "Ge", "Ge", "Ge", "Ge", "Ge", "Ge", "Ge", "Ge", "Ge", "Ge", "Ge", "Ge", "Ge", "Ge", "Ge", "Ge", "Ge", "Ge", "Ge", "Ge", "Ge", "Ge", "Ge", "Ge", "Ge", "Ge", "Ge", "Ge", "Ge", "Zn", "Zn", "Ni", "Ni", "Ni", "Ni", "Ni", "Ni", "Ni", "Ni", "Zn", "Zn", "Zn", "Zn", "Zn", "Zn", "Zn", "Zn", "Ni", "Ni", "Ni", "Ni", "Ni", "Ni", "Ni", "Ni", "Zn", "Zn", "Zn", "Zn", "Zn", "Zn", "Zn", "Zn", "Ni", "Ni", "Ni", "Ni", "Ni", "Ni", "Ni", "Ni", "Zn", "Zn", "Zn", "Zn", "Zn", "Zn", "Zn", "Zn", "Ni", "Ni", "Ni", "Ni", "Ni", "Ni", "Ni", "Ni", "Zn", "Zn", "Zn", "Zn", "Zn", "Zn", "Zn", "Zn"], "cartesian_positions_angstrom": [[-1.481, 3.57, -16.552], [-7.5, 3.535, -16.551], [-10.544, 3.57, -16.55], [-7.51, 0.73, -16.545], [-1.49, 0.7, -16.546], [-4.524, 3.535, -16.55], [-4.514, 0.73, -16.544], [-10.534, 0.699, -16.544], [-8.972, 4.96, -15.212], [-9.07, 2.145, -15.211], [-2.952, 2.146, -15.212], [-3.05, 4.959, -15.212], [-12.033, 4.974, -15.179], [-6.013, 2.13, -15.179], [-6.012, 4.968, -15.147], [-12.032, 2.139, -15.147], [-10.446, 0.621, -13.722], [-1.576, 0.621, -13.723], [-4.425, 0.807, -13.722], [-7.596, 0.805, -13.72], [-4.441, 3.441, -13.673], [-10.461, 3.661, -13.674], [-7.582, 3.441, -13.67], [-1.562, 3.661, -13.669], [-6.009, 4.975, -12.566], [-12.029, 2.126, -12.565], [-12.03, 4.962, -12.412], [-6.01, 2.14, -12.412], [-3.194, 4.956, -12.368], [-9.215, 2.147, -12.368], [-2.807, 2.145, -12.366], [-8.828, 4.955, -12.366], [-6.016, 1.252, -10.106], [-12.035, 0.17, -10.104], [-2.096, 1.536, -10.013], [-9.938, 1.542, -10.015], [-3.917, 5.557, -10.013], [-8.117, 5.563, -10.011], [-6.018, 2.75, -8.089], [0.002, 4.345, -8.091], [-1.989, 2.897, -7.997], [-10.047, 2.899, -7.997], [-4.03, 4.199, -7.999], [-8.005, 4.2, -7.999], [-2.007, 1.419, -6.02], [-10.033, 1.419, -6.02], [-6.02, 1.419, -6.02], [0.0, 0.0, -6.02], [-8.027, 0.0, -6.02], [-4.013, 0.0, -6.02], [0.0, 4.257, -4.013], [-8.027, 4.257, -4.013], [-4.013, 4.257, -4.013], [-10.033, 2.838, -4.013], [-6.02, 2.838, -4.013], [-2.007, 2.838, -4.013], [-10.033, 1.419, -2.007], [-6.02, 1.419, -2.007], [-2.007, 1.419, -2.007], [-8.027, 0.0, -2.007], [-4.013, 0.0, -2.007], [0.0, 0.0, -2.007], [-8.027, 4.257, 0.0], [-4.013, 4.257, 0.0], [0.0, 4.257, 0.0], [-6.02, 2.838, 0.0], [-2.007, 2.838, 0.0], [-10.033, 2.838, 0.0], [-6.02, 1.419, 2.007], [-2.007, 1.419, 2.007], [-10.033, 1.419, 2.007], [-4.013, 0.0, 2.007], [0.0, 0.0, 2.007], [-8.027, 0.0, 2.007], [-4.013, 4.257, 4.013], [0.0, 4.257, 4.013], [-8.027, 4.257, 4.013], [-2.007, 2.838, 4.013], [-10.033, 2.838, 4.013], [-6.02, 2.838, 4.013], [-2.007, 1.419, 6.02], [-10.033, 1.419, 6.02], [-6.02, 1.419, 6.02], [0.0, 0.0, 6.02], [-8.027, 0.0, 6.02], [-4.013, 0.0, 6.02], [-8.011, 4.198, 7.997], [-4.034, 4.198, 7.997], [-1.992, 2.895, 7.998], [-10.052, 2.894, 7.998], [-0.001, 4.34, 8.089], [-6.022, 2.75, 8.089], [-3.922, 5.558, 10.011], [-8.118, 5.556, 10.013], [-9.941, 1.531, 10.011], [-2.098, 1.532, 10.012], [-12.039, 0.165, 10.102], [-6.02, 1.248, 10.101], [-2.819, 2.149, 12.363], [-9.234, 2.147, 12.364], [-3.213, 4.951, 12.366], [-8.84, 4.949, 12.365], [-6.028, 2.138, 12.406], [-0.008, 4.962, 12.41], [-6.027, 4.974, 12.558], [-0.008, 2.12, 12.561], [-4.459, 3.435, 13.669], [-7.595, 3.435, 13.671], [-10.482, 3.658, 13.67], [-1.573, 3.659, 13.673], [-4.441, 0.806, 13.714], [-10.456, 0.614, 13.717], [-7.615, 0.804, 13.716], [-1.6, 0.616, 13.718], [-6.027, 4.963, 15.138], [-0.007, 2.131, 15.14], [-6.027, 2.123, 15.173], [-0.007, 4.973, 15.175], [-3.069, 4.953, 15.207], [-9.087, 2.141, 15.207], [-2.97, 2.141, 15.208], [-8.988, 4.952, 15.208], [-1.508, 0.693, 16.54], [-7.526, 0.722, 16.54], [-10.548, 0.693, 16.541], [-4.53, 0.722, 16.541], [-1.495, 3.563, 16.544], [-7.514, 3.527, 16.544], [-10.561, 3.563, 16.545], [-4.541, 3.528, 16.545], [-6.028, 4.967, 17.899], [-3.026, 4.962, 17.903], [-0.007, 4.969, 17.916], [-9.027, 4.962, 17.903], [-6.027, 2.121, 17.917], [-3.008, 2.128, 17.903], [-0.008, 2.122, 17.899], [-9.045, 2.128, 17.903], [-4.523, 3.542, 19.267], [-1.512, 3.545, 19.267], [-10.543, 3.544, 19.267], [-7.531, 3.542, 19.268], [-4.52, 0.706, 19.268], [-1.515, 0.704, 19.268], [-10.539, 0.705, 19.268], [-7.534, 0.706, 19.268], [-6.026, 4.962, 20.626], [-3.016, 4.962, 20.63], [-0.006, 4.962, 20.629], [-9.036, 4.962, 20.626], [-6.026, 2.124, 20.629], [-3.016, 2.125, 20.626], [-0.006, 2.124, 20.625], [-9.036, 2.125, 20.63], [-4.521, 3.54, 21.988], [-1.511, 3.54, 21.987], [-10.541, 3.542, 21.988], [-7.531, 3.543, 21.988], [-4.523, 0.704, 21.987], [-1.509, 0.705, 21.986], [-10.543, 0.703, 21.987], [-7.529, 0.702, 21.987], [-6.017, 4.959, 23.351], [-3.014, 4.963, 23.356], [-0.015, 4.959, 23.352], [-9.035, 4.965, 23.338], [-6.034, 2.123, 23.352], [-3.015, 2.117, 23.338], [0.003, 2.123, 23.351], [-9.034, 2.119, 23.355]]}, "structure_relaxed_in_r2scan": {"lattice_angstrom": [[0.0, 5.676, 0.0], [-12.04, 0.0, 0.0], [2.997, -0.005, 41.243]], "species": ["Ni", "Ni", "Ni", "Ni", "Ni", "Ni", "Ni", "Ni", "Zn", "Zn", "Zn", "Zn", "Zn", "Zn", "Zn", "Zn", "Ni", "Ni", "Ni", "Ni", "Ni", "Ni", "Ni", "Ni", "Zn", "Zn", "Ge", "Ge", "Ge", "Ge", "Ge", "Ge", "Ge", "Ge", "Ge", "Ge", "Ge", "Ge", "Ge", "Ge", "Ge", "Ge", "Ge", "Ge", "Ge", "Ge", "Ge", "Ge", "Ge", "Ge", "Ge", "Ge", "Ge", "Ge", "Ge", "Ge", "Ge", "Ge", "Ge", "Ge", "Ge", "Ge", "Ge", "Ge", "Ge", "Ge", "Ge", "Ge", "Ge", "Ge", "Ge", "Ge", "Ge", "Ge", "Ge", "Ge", "Ge", "Ge", "Ge", "Ge", "Ge", "Ge", "Ge", "Ge", "Ge", "Ge", "Ge", "Ge", "Ge", "Ge", "Ge", "Ge", "Ge", "Ge", "Ge", "Ge", "Ge", "Ge", "Ge", "Ge", "Ge", "Ge", "Ge", "Ge", "Zn", "Zn", "Ni", "Ni", "Ni", "Ni", "Ni", "Ni", "Ni", "Ni", "Zn", "Zn", "Zn", "Zn", "Zn", "Zn", "Zn", "Zn", "Ni", "Ni", "Ni", "Ni", "Ni", "Ni", "Ni", "Ni", "Zn", "Zn", "Zn", "Zn", "Zn", "Zn", "Zn", "Zn", "Ni", "Ni", "Ni", "Ni", "Ni", "Ni", "Ni", "Ni", "Zn", "Zn", "Zn", "Zn", "Zn", "Zn", "Zn", "Zn", "Ni", "Ni", "Ni", "Ni", "Ni", "Ni", "Ni", "Ni", "Zn", "Zn", "Zn", "Zn", "Zn", "Zn", "Zn", "Zn"], "cartesian_positions_angstrom": [[-1.489, 3.572, -16.528], [-7.509, 3.525, -16.528], [-10.541, 3.575, -16.527], [-7.518, 0.729, -16.527], [-1.498, 0.692, -16.527], [-4.521, 3.523, -16.527], [-4.512, 0.732, -16.526], [-10.532, 0.69, -16.526], [-8.966, 4.951, -15.181], [-9.081, 2.146, -15.182], [-2.946, 2.146, -15.181], [-3.061, 4.951, -15.182], [-12.036, 4.977, -15.155], [-6.016, 2.119, -15.155], [-6.014, 4.962, -15.141], [-12.034, 2.135, -15.141], [-10.438, 0.62, -13.698], [-1.59, 0.62, -13.696], [-4.417, 0.802, -13.698], [-7.611, 0.801, -13.696], [-4.452, 3.419, -13.654], [-10.471, 3.677, -13.655], [-7.578, 3.418, -13.652], [-1.558, 3.678, -13.651], [-6.014, 4.958, -12.604], [-12.034, 2.139, -12.604], [-12.034, 4.97, -12.412], [-6.014, 2.127, -12.412], [-3.192, 4.936, -12.345], [-9.212, 2.16, -12.345], [-2.818, 2.16, -12.345], [-8.839, 4.936, -12.345], [-6.017, 1.261, -10.093], [-12.037, 0.157, -10.093], [-2.107, 1.527, -9.996], [-9.928, 1.528, -9.995], [-3.908, 5.566, -9.996], [-8.128, 5.567, -9.997], [-6.018, 2.743, -8.073], [0.002, 4.351, -8.073], [-1.984, 2.9, -7.995], [-10.053, 2.901, -7.995], [-4.033, 4.194, -7.995], [-8.003, 4.195, -7.995], [-2.007, 1.419, -6.02], [-10.033, 1.419, -6.02], [-6.02, 1.419, -6.02], [0.0, 0.0, -6.02], [-8.027, 0.0, -6.02], [-4.013, 0.0, -6.02], [0.0, 4.257, -4.013], [-8.027, 4.257, -4.013], [-4.013, 4.257, -4.013], [-10.033, 2.838, -4.013], [-6.02, 2.838, -4.013], [-2.007, 2.838, -4.013], [-10.033, 1.419, -2.007], [-6.02, 1.419, -2.007], [-2.007, 1.419, -2.007], [-8.027, 0.0, -2.007], [-4.013, 0.0, -2.007], [0.0, 0.0, -2.007], [-8.027, 4.257, 0.0], [-4.013, 4.257, 0.0], [0.0, 4.257, 0.0], [-6.02, 2.838, 0.0], [-2.007, 2.838, 0.0], [-10.033, 2.838, 0.0], [-6.02, 1.419, 2.007], [-2.007, 1.419, 2.007], [-10.033, 1.419, 2.007], [-4.013, 0.0, 2.007], [0.0, 0.0, 2.007], [-8.027, 0.0, 2.007], [-4.013, 4.257, 4.013], [0.0, 4.257, 4.013], [-8.027, 4.257, 4.013], [-2.007, 2.838, 4.013], [-10.033, 2.838, 4.013], [-6.02, 2.838, 4.013], [-2.007, 1.419, 6.02], [-10.033, 1.419, 6.02], [-6.02, 1.419, 6.02], [0.0, 0.0, 6.02], [-8.027, 0.0, 6.02], [-4.013, 0.0, 6.02], [-8.008, 4.194, 7.996], [-4.038, 4.195, 7.996], [-1.989, 2.9, 7.996], [-10.058, 2.9, 7.996], [-0.003, 4.351, 8.073], [-6.023, 2.743, 8.074], [-3.914, 5.566, 9.998], [-8.136, 5.567, 9.998], [-9.935, 1.527, 9.998], [-2.114, 1.527, 9.998], [-12.044, 0.156, 10.095], [-6.025, 1.262, 10.094], [-2.831, 2.16, 12.346], [-9.226, 2.16, 12.347], [-3.206, 4.932, 12.347], [-8.851, 4.932, 12.346], [-6.03, 2.122, 12.414], [-0.01, 4.97, 12.415], [-6.029, 4.956, 12.609], [-0.009, 2.135, 12.609], [-4.467, 3.415, 13.655], [-7.59, 3.416, 13.657], [-10.488, 3.676, 13.656], [-1.57, 3.675, 13.657], [-4.43, 0.799, 13.698], [-10.449, 0.617, 13.698], [-7.628, 0.799, 13.7], [-1.609, 0.617, 13.699], [-6.029, 4.959, 15.144], [-0.009, 2.131, 15.144], [-6.027, 2.115, 15.158], [-0.008, 4.976, 15.158], [-3.077, 4.947, 15.184], [-9.097, 2.144, 15.184], [-2.962, 2.143, 15.185], [-8.982, 4.947, 15.185], [-1.513, 0.686, 16.53], [-7.532, 0.728, 16.53], [-10.545, 0.688, 16.53], [-4.525, 0.725, 16.53], [-1.502, 3.571, 16.531], [-7.522, 3.518, 16.531], [-10.556, 3.569, 16.531], [-4.535, 3.521, 16.532], [-6.03, 4.964, 17.877], [-3.031, 4.96, 17.888], [-0.008, 4.968, 17.901], [-9.026, 4.96, 17.886], [-6.028, 2.121, 17.901], [-3.006, 2.129, 17.886], [-0.01, 2.125, 17.877], [-9.051, 2.129, 17.888], [-4.525, 3.542, 19.258], [-1.513, 3.547, 19.259], [-10.545, 3.546, 19.258], [-7.533, 3.541, 19.259], [-4.521, 0.707, 19.256], [-1.517, 0.704, 19.257], [-10.541, 0.706, 19.256], [-7.537, 0.708, 19.257], [-6.028, 4.964, 20.62], [-3.019, 4.964, 20.629], [-0.008, 4.964, 20.627], [-9.039, 4.964, 20.622], [-6.028, 2.123, 20.627], [-3.019, 2.124, 20.622], [-0.008, 2.123, 20.619], [-9.039, 2.124, 20.629], [-4.523, 3.542, 21.99], [-1.514, 3.541, 21.989], [-10.543, 3.545, 21.99], [-7.534, 3.546, 21.989], [-4.525, 0.706, 21.992], [-1.51, 0.707, 21.992], [-10.546, 0.705, 21.992], [-7.531, 0.704, 21.992], [-6.016, 4.959, 23.36], [-3.017, 4.962, 23.371], [-0.021, 4.959, 23.362], [-9.038, 4.966, 23.346], [-6.041, 2.127, 23.361], [-3.018, 2.12, 23.347], [0.004, 2.127, 23.36], [-9.037, 2.124, 23.371]]}}, {"contact_face": "(001)", "contact_strains_percent": [5.5, -0.5], "area_angstrom2": 45.6, "formula": "Ge52Ni30Zn26", "electron_barrier_eV": 0.4, "hole_barrier_eV": 0.26, "interface_energy_J_per_m2": 0.69, "k_mesh": [6, 4, 1], "largest_force_eV_per_angstrom": 0.038, "relaxation_settled": true, "thickest_mixed_layer_angstrom": 0.0, "contact_atoms": 56, "contact_atoms_over_3.6_angstrom_from_the_semiconductors": 34, "structure_from_the_learned_potential": {"lattice_angstrom": [[0.0, 5.676, 0.0], [-8.027, 0.0, 0.0], [1.346, 2.828, 39.805]], "species": ["Ni", "Ni", "Ni", "Ni", "Ni", "Ni", "Zn", "Zn", "Zn", "Zn", "Zn", "Zn", "Ni", "Ni", "Ni", "Ni", "Ni", "Ni", "Ge", "Ge", "Ge", "Zn", "Ge", "Ge", "Ge", "Ge", "Ge", "Ge", "Ge", "Ge", "Ge", "Ge", "Ge", "Ge", "Ge", "Ge", "Ge", "Ge", "Ge", "Ge", "Ge", "Ge", "Ge", "Ge", "Ge", "Ge", "Ge", "Ge", "Ge", "Ge", "Ge", "Ge", "Ge", "Ge", "Ge", "Ge", "Ge", "Ge", "Ge", "Ge", "Ge", "Ge", "Ge", "Ge", "Ge", "Ge", "Ge", "Zn", "Ge", "Ge", "Ge", "Ge", "Ni", "Ni", "Ni", "Ni", "Ni", "Ni", "Zn", "Zn", "Zn", "Zn", "Zn", "Zn", "Ni", "Ni", "Ni", "Ni", "Ni", "Ni", "Zn", "Zn", "Zn", "Zn", "Zn", "Zn", "Ni", "Ni", "Ni", "Ni", "Ni", "Ni", "Zn", "Zn", "Zn", "Zn", "Zn", "Zn"], "cartesian_positions_angstrom": [[-1.483, 3.555, -16.877], [-4.156, 3.55, -16.866], [-1.484, 0.686, -16.861], [-6.82, 3.554, -16.862], [-4.156, 0.691, -16.848], [-6.82, 0.688, -16.85], [-5.491, 2.13, -15.379], [-2.797, 2.129, -15.379], [-0.142, 4.952, -15.378], [-0.156, 2.13, -15.356], [-2.833, 4.948, -15.338], [-5.47, 4.95, -15.298], [-6.855, 0.734, -13.827], [-1.462, 0.688, -13.788], [-6.873, 3.513, -13.781], [-4.129, 0.794, -13.734], [-1.443, 3.55, -13.74], [-4.127, 3.429, -13.708], [-0.093, 4.972, -12.403], [-2.892, 4.938, -12.394], [-5.651, 2.135, -12.375], [-5.494, 4.948, -12.342], [-2.585, 2.121, -12.337], [-0.046, 0.076, -10.067], [-5.959, 1.378, -10.048], [-3.967, 5.51, -10.043], [-2.107, 1.467, -9.982], [-8.021, 4.28, -8.072], [-6.021, 2.826, -8.046], [-2.003, 2.869, -7.996], [-4.017, 4.215, -7.99], [-6.02, 1.419, -6.02], [-2.007, 1.419, -6.02], [-4.013, 0.0, -6.02], [0.0, 0.0, -6.02], [-4.013, 4.257, -4.013], [0.0, 4.257, -4.013], [-2.007, 2.838, -4.013], [-6.02, 2.838, -4.013], [-2.007, 1.419, -2.007], [-6.02, 1.419, -2.007], [0.0, 0.0, -2.007], [-4.013, 0.0, -2.007], [0.0, 4.257, 0.0], [-4.013, 4.257, 0.0], [-6.02, 2.838, 0.0], [-2.007, 2.838, 0.0], [-6.02, 1.419, 2.007], [-2.007, 1.419, 2.007], [-4.013, 0.0, 2.007], [0.0, 0.0, 2.007], [-4.013, 4.257, 4.013], [0.0, 4.257, 4.013], [-2.007, 2.838, 4.013], [-6.02, 2.838, 4.013], [-2.007, 1.419, 6.02], [-6.02, 1.419, 6.02], [0.0, 0.0, 6.02], [-4.013, 0.0, 6.02], [-0.008, 4.212, 7.988], [-6.021, 2.865, 8.002], [-2.012, 2.827, 8.044], [-4.013, 4.278, 8.073], [-6.128, 1.455, 9.984], [-7.994, 5.503, 10.043], [-1.951, 1.378, 10.045], [-4.062, 0.074, 10.069], [-1.473, 4.942, 12.326], [-6.598, 2.119, 12.337], [-1.638, 2.132, 12.374], [-6.902, 4.933, 12.398], [-4.102, 4.968, 12.402], [-0.111, 3.424, 13.71], [-5.451, 3.545, 13.74], [-0.114, 0.79, 13.732], [-2.852, 3.514, 13.781], [-5.471, 0.684, 13.787], [-2.832, 0.723, 13.828], [-1.449, 4.944, 15.3], [-6.841, 4.942, 15.338], [-4.163, 2.124, 15.351], [-6.805, 2.122, 15.377], [-1.472, 2.124, 15.379], [-4.151, 4.947, 15.378], [-2.802, 0.683, 16.85], [-0.135, 0.685, 16.851], [-5.491, 0.681, 16.86], [-2.802, 3.545, 16.862], [-0.134, 3.541, 16.868], [-5.49, 3.545, 16.876], [-4.145, 4.956, 18.386], [-1.468, 4.956, 18.388], [-6.827, 4.956, 18.395], [-4.146, 2.109, 18.374], [-1.47, 2.109, 18.381], [-6.824, 2.108, 18.385], [-2.81, 3.532, 19.894], [-0.133, 3.532, 19.904], [-5.482, 3.532, 19.9], [-2.81, 0.692, 19.902], [-0.133, 0.692, 19.912], [-5.482, 0.692, 19.907], [-4.145, 4.945, 21.426], [-1.475, 4.945, 21.424], [-6.818, 4.945, 21.432], [-4.143, 2.117, 21.415], [-1.478, 2.117, 21.411], [-6.817, 2.117, 21.416]]}, "structure_relaxed_in_r2scan": {"lattice_angstrom": [[0.0, 5.676, 0.0], [-8.027, 0.0, 0.0], [1.346, 2.835, 39.905]], "species": ["Ni", "Ni", "Ni", "Ni", "Ni", "Ni", "Zn", "Zn", "Zn", "Zn", "Zn", "Zn", "Ni", "Ni", "Ni", "Ni", "Ni", "Ni", "Ge", "Ge", "Ge", "Zn", "Ge", "Ge", "Ge", "Ge", "Ge", "Ge", "Ge", "Ge", "Ge", "Ge", "Ge", "Ge", "Ge", "Ge", "Ge", "Ge", "Ge", "Ge", "Ge", "Ge", "Ge", "Ge", "Ge", "Ge", "Ge", "Ge", "Ge", "Ge", "Ge", "Ge", "Ge", "Ge", "Ge", "Ge", "Ge", "Ge", "Ge", "Ge", "Ge", "Ge", "Ge", "Ge", "Ge", "Ge", "Ge", "Zn", "Ge", "Ge", "Ge", "Ge", "Ni", "Ni", "Ni", "Ni", "Ni", "Ni", "Zn", "Zn", "Zn", "Zn", "Zn", "Zn", "Ni", "Ni", "Ni", "Ni", "Ni", "Ni", "Zn", "Zn", "Zn", "Zn", "Zn", "Zn", "Ni", "Ni", "Ni", "Ni", "Ni", "Ni", "Zn", "Zn", "Zn", "Zn", "Zn", "Zn"], "cartesian_positions_angstrom": [[-1.494, 3.546, -16.905], [-4.148, 3.538, -16.883], [-1.49, 0.679, -16.896], [-6.816, 3.544, -16.87], [-4.149, 0.685, -16.869], [-6.818, 0.682, -16.867], [-5.489, 2.119, -15.384], [-2.792, 2.118, -15.386], [-0.151, 4.949, -15.4], [-0.159, 2.117, -15.369], [-2.832, 4.939, -15.329], [-5.458, 4.939, -15.301], [-6.858, 0.72, -13.811], [-1.451, 0.691, -13.77], [-6.885, 3.506, -13.77], [-4.13, 0.792, -13.726], [-1.426, 3.53, -13.751], [-4.126, 3.4, -13.704], [-0.114, 4.94, -12.366], [-2.864, 4.921, -12.358], [-5.643, 2.145, -12.359], [-5.478, 4.927, -12.382], [-2.62, 2.132, -12.324], [-0.047, 0.094, -10.041], [-5.953, 1.389, -10.03], [-3.961, 5.523, -10.036], [-2.113, 1.472, -9.971], [-8.022, 4.288, -8.064], [-6.023, 2.832, -8.033], [-2.004, 2.881, -7.991], [-4.021, 4.223, -7.984], [-6.02, 1.419, -6.02], [-2.007, 1.419, -6.02], [-4.013, 0.0, -6.02], [0.0, 0.0, -6.02], [-4.013, 4.257, -4.013], [0.0, 4.257, -4.013], [-2.007, 2.838, -4.013], [-6.02, 2.838, -4.013], [-2.007, 1.419, -2.007], [-6.02, 1.419, -2.007], [0.0, 0.0, -2.007], [-4.013, 0.0, -2.007], [0.0, 4.257, 0.0], [-4.013, 4.257, 0.0], [-6.02, 2.838, 0.0], [-2.007, 2.838, 0.0], [-6.02, 1.419, 2.007], [-2.007, 1.419, 2.007], [-4.013, 0.0, 2.007], [0.0, 0.0, 2.007], [-4.013, 4.257, 4.013], [0.0, 4.257, 4.013], [-2.007, 2.838, 4.013], [-6.02, 2.838, 4.013], [-2.007, 1.419, 6.02], [-6.02, 1.419, 6.02], [0.0, 0.0, 6.02], [-4.013, 0.0, 6.02], [-0.009, 4.223, 7.982], [-6.02, 2.881, 7.99], [-2.011, 2.836, 8.028], [-4.011, 4.288, 8.062], [-6.128, 1.469, 9.965], [-7.982, 5.524, 10.032], [-1.941, 1.396, 10.024], [-4.059, 0.097, 10.034], [-1.46, 4.924, 12.365], [-6.634, 2.13, 12.317], [-1.627, 2.146, 12.353], [-6.866, 4.919, 12.35], [-4.126, 4.937, 12.35], [-0.105, 3.401, 13.7], [-5.434, 3.526, 13.739], [-0.115, 0.787, 13.717], [-2.868, 3.513, 13.758], [-5.459, 0.69, 13.758], [-2.84, 0.71, 13.8], [-1.438, 4.935, 15.286], [-6.84, 4.937, 15.316], [-4.165, 2.116, 15.351], [-6.797, 2.114, 15.371], [-1.473, 2.12, 15.367], [-4.161, 4.945, 15.384], [-2.797, 0.676, 16.842], [-0.132, 0.684, 16.855], [-5.495, 0.678, 16.871], [-2.798, 3.544, 16.849], [-0.129, 3.534, 16.866], [-5.498, 3.542, 16.884], [-4.141, 4.95, 18.408], [-1.47, 4.948, 18.408], [-6.827, 4.953, 18.421], [-4.142, 2.109, 18.391], [-1.472, 2.11, 18.398], [-6.822, 2.106, 18.41], [-2.814, 3.526, 19.933], [-0.13, 3.529, 19.937], [-5.48, 3.529, 19.942], [-2.81, 0.695, 19.932], [-0.134, 0.691, 19.938], [-5.477, 0.692, 19.941], [-4.143, 4.947, 21.48], [-1.475, 4.944, 21.465], [-6.816, 4.949, 21.484], [-4.141, 2.111, 21.472], [-1.478, 2.115, 21.456], [-6.816, 2.109, 21.47]]}}, {"contact_face": "(101)", "contact_strains_percent": [5.5, -3.9], "area_angstrom2": 45.6, "formula": "Ge52Ni31Zn26", "electron_barrier_eV": 0.55, "hole_barrier_eV": 0.1, "interface_energy_J_per_m2": 0.62, "rough_electron_barriers_at_the_semiconductors_upper_and_lower_faces_from_the_field_in_its_middle_eV": [0.66, 0.44], "k_mesh": [4, 4, 1], "largest_force_eV_per_angstrom": 0.057, "relaxation_settled": true, "thickest_mixed_layer_angstrom": 2.0, "contact_atoms": 57, "contact_atoms_over_3.6_angstrom_from_the_semiconductors": 33, "structure_from_the_learned_potential": {"lattice_angstrom": [[4.013, 5.676, 0.0], [-4.013, 5.676, 0.0], [-2.201, 1.799, 39.755]], "species": ["Zn", "Ni", "Ni", "Zn", "Ni", "Zn", "Zn", "Ni", "Zn", "Ni", "Zn", "Zn", "Ni", "Zn", "Ni", "Ge", "Ge", "Ni", "Ge", "Ni", "Ge", "Ni", "Ge", "Ge", "Ge", "Ge", "Ge", "Ge", "Ge", "Ge", "Ge", "Ge", "Ge", "Ge", "Ge", "Ge", "Ge", "Ge", "Ge", "Ge", "Ge", "Ge", "Ge", "Ge", "Ge", "Ge", "Ge", "Ge", "Ge", "Ge", "Ge", "Ge", "Ge", "Ge", "Ge", "Ge", "Ge", "Ge", "Ge", "Ge", "Ge", "Ge", "Ge", "Ge", "Ge", "Ge", "Ge", "Ni", "Ni", "Ge", "Ni", "Zn", "Ge", "Zn", "Ni", "Ge", "Ni", "Ni", "Ni", "Zn", "Ni", "Ni", "Zn", "Zn", "Zn", "Ni", "Zn", "Ni", "Zn", "Ni", "Zn", "Ni", "Zn", "Ni", "Zn", "Ni", "Zn", "Ni", "Zn", "Ni", "Zn", "Ni", "Zn", "Ni", "Zn", "Ni", "Zn", "Ni", "Zn"], "cartesian_positions_angstrom": [[0.31, 10.08, -16.279], [-1.648, 8.658, -16.306], [-1.726, 2.987, -16.288], [0.309, 7.184, -16.214], [2.312, 5.77, -16.254], [0.324, 1.562, -16.16], [0.322, 4.328, -16.095], [-1.687, 5.74, -16.184], [2.399, 7.243, -14.325], [0.36, 8.698, -14.283], [-1.71, 7.257, -14.286], [2.274, 4.315, -14.226], [-3.633, 5.693, -14.184], [-1.53, 4.327, -14.128], [0.391, 5.85, -14.076], [0.353, 1.762, -12.596], [0.185, 7.339, -12.335], [2.641, 5.784, -12.199], [0.461, 10.008, -12.151], [-1.755, 2.775, -12.129], [0.253, 4.415, -12.12], [-1.732, 8.668, -12.074], [-1.975, 7.231, -10.163], [1.992, 7.172, -10.123], [-3.982, 5.712, -10.041], [-0.021, 5.685, -9.966], [-2.001, 8.511, -8.044], [2.012, 8.52, -8.035], [0.0, 9.934, -8.043], [0.007, 4.243, -8.001], [-2.007, 7.095, -6.02], [2.007, 7.095, -6.02], [-4.013, 5.676, -6.02], [0.0, 5.676, -6.02], [0.0, 9.932, -4.013], [0.0, 4.257, -4.013], [-2.007, 8.514, -4.013], [-2.007, 2.838, -4.013], [-2.007, 7.095, -2.007], [2.007, 7.095, -2.007], [-4.013, 5.676, -2.007], [0.0, 5.676, -2.007], [0.0, 9.932, 0.0], [0.0, 4.257, 0.0], [-2.007, 8.514, 0.0], [-2.007, 2.838, 0.0], [-2.007, 7.095, 2.007], [2.007, 7.095, 2.007], [-4.013, 5.676, 2.007], [0.0, 5.676, 2.007], [0.0, 9.932, 4.013], [0.0, 4.257, 4.013], [-2.007, 8.514, 4.013], [-2.007, 2.838, 4.013], [-2.007, 7.095, 6.02], [2.007, 7.095, 6.02], [-4.013, 5.676, 6.02], [0.0, 5.676, 6.02], [-1.994, 2.864, 7.976], [2.001, 2.855, 8.009], [0.017, 9.962, 8.073], [-0.003, 4.308, 8.069], [1.986, 7.187, 10.004], [-2.188, 7.458, 10.239], [0.117, 5.466, 10.301], [-0.026, 10.829, 10.445], [1.885, 3.934, 11.464], [-0.164, 1.611, 11.514], [-1.86, 5.654, 11.614], [-2.111, 3.305, 11.679], [-2.181, 7.672, 13.233], [-0.056, 9.04, 13.39], [-0.201, 6.151, 13.366], [-0.212, 3.418, 13.408], [1.873, 7.414, 13.454], [-0.065, 0.445, 13.529], [1.878, 4.8, 13.601], [-0.088, 7.553, 15.374], [-0.105, 1.933, 15.449], [-2.104, 3.362, 15.386], [-0.071, 4.787, 15.447], [-0.12, 10.436, 15.468], [-2.104, 6.167, 15.397], [1.917, 3.282, 15.464], [1.92, 6.196, 15.601], [1.986, 4.718, 17.525], [-0.033, 8.988, 17.441], [1.985, 7.641, 17.515], [-0.041, 0.505, 17.474], [-2.047, 4.761, 17.432], [-0.028, 3.351, 17.464], [-2.043, 7.571, 17.486], [-0.022, 6.178, 17.474], [0.038, 4.743, 19.492], [2.027, 3.298, 19.518], [0.029, 7.602, 19.476], [2.026, 6.182, 19.498], [0.003, 10.421, 19.47], [-1.987, 3.38, 19.511], [0.01, 1.926, 19.476], [-1.986, 6.156, 19.505], [-1.936, 4.769, 21.577], [0.065, 3.308, 21.52], [-1.94, 7.558, 21.552], [0.068, 6.182, 21.472], [2.067, 4.741, 21.49], [0.059, 9.014, 21.498], [2.06, 7.619, 21.5], [-3.958, 6.185, 21.48]]}, "structure_relaxed_in_r2scan": {"lattice_angstrom": [[4.013, 5.676, 0.0], [-4.013, 5.676, 0.0], [-2.255, 1.785, 39.748]], "species": ["Zn", "Ni", "Ni", "Zn", "Ni", "Zn", "Zn", "Ni", "Zn", "Ni", "Zn", "Zn", "Ni", "Zn", "Ni", "Ge", "Ge", "Ni", "Ge", "Ni", "Ge", "Ni", "Ge", "Ge", "Ge", "Ge", "Ge", "Ge", "Ge", "Ge", "Ge", "Ge", "Ge", "Ge", "Ge", "Ge", "Ge", "Ge", "Ge", "Ge", "Ge", "Ge", "Ge", "Ge", "Ge", "Ge", "Ge", "Ge", "Ge", "Ge", "Ge", "Ge", "Ge", "Ge", "Ge", "Ge", "Ge", "Ge", "Ge", "Ge", "Ge", "Ge", "Ge", "Ge", "Ge", "Ge", "Ge", "Ni", "Ni", "Ge", "Ni", "Zn", "Ge", "Zn", "Ni", "Ge", "Ni", "Ni", "Ni", "Zn", "Ni", "Ni", "Zn", "Zn", "Zn", "Ni", "Zn", "Ni", "Zn", "Ni", "Zn", "Ni", "Zn", "Ni", "Zn", "Ni", "Zn", "Ni", "Zn", "Ni", "Zn", "Ni", "Zn", "Ni", "Zn", "Ni", "Zn", "Ni", "Zn"], "cartesian_positions_angstrom": [[0.325, 10.084, -16.253], [-1.64, 8.671, -16.305], [-1.716, 2.991, -16.292], [0.32, 7.21, -16.207], [2.33, 5.787, -16.222], [0.333, 1.587, -16.153], [0.33, 4.344, -16.091], [-1.682, 5.768, -16.194], [2.398, 7.28, -14.308], [0.345, 8.709, -14.234], [-1.706, 7.266, -14.284], [2.269, 4.326, -14.201], [-3.666, 5.727, -14.18], [-1.545, 4.359, -14.145], [0.388, 5.891, -14.085], [0.398, 1.761, -12.576], [0.265, 7.34, -12.296], [2.655, 5.818, -12.163], [0.492, 10.024, -12.16], [-1.682, 2.825, -12.097], [0.295, 4.44, -12.147], [-1.682, 8.639, -12.047], [-1.989, 7.196, -10.134], [1.947, 7.123, -10.083], [-4.01, 5.69, -10.019], [-0.065, 5.635, -9.94], [-2.021, 8.502, -8.034], [1.99, 8.51, -8.026], [-0.021, 9.916, -8.021], [-0.013, 4.215, -7.972], [-2.007, 7.095, -6.02], [2.007, 7.095, -6.02], [-4.013, 5.676, -6.02], [0.0, 5.676, -6.02], [0.0, 9.932, -4.013], [0.0, 4.257, -4.013], [-2.007, 8.514, -4.013], [-2.007, 2.838, -4.013], [-2.007, 7.095, -2.007], [2.007, 7.095, -2.007], [-4.013, 5.676, -2.007], [0.0, 5.676, -2.007], [0.0, 9.932, 0.0], [0.0, 4.257, 0.0], [-2.007, 8.514, 0.0], [-2.007, 2.838, 0.0], [-2.007, 7.095, 2.007], [2.007, 7.095, 2.007], [-4.013, 5.676, 2.007], [0.0, 5.676, 2.007], [0.0, 9.932, 4.013], [0.0, 4.257, 4.013], [-2.007, 8.514, 4.013], [-2.007, 2.838, 4.013], [-2.007, 7.095, 6.02], [2.007, 7.095, 6.02], [-4.013, 5.676, 6.02], [0.0, 5.676, 6.02], [-1.983, 2.869, 7.963], [2.0, 2.84, 8.014], [0.016, 9.949, 8.051], [0.007, 4.305, 8.058], [1.964, 7.188, 9.98], [-2.216, 7.457, 10.258], [0.124, 5.473, 10.257], [-0.02, 10.869, 10.378], [1.901, 3.99, 11.456], [-0.205, 1.573, 11.515], [-1.84, 5.639, 11.606], [-2.146, 3.292, 11.678], [-2.198, 7.707, 13.173], [-0.055, 9.011, 13.412], [-0.2, 6.139, 13.406], [-0.217, 3.436, 13.409], [1.89, 7.4, 13.465], [-0.037, 0.432, 13.532], [1.902, 4.789, 13.612], [-0.07, 7.55, 15.397], [-0.104, 1.94, 15.431], [-2.097, 3.37, 15.381], [-0.05, 4.782, 15.467], [-0.12, 10.44, 15.476], [-2.095, 6.177, 15.401], [1.928, 3.261, 15.456], [1.93, 6.196, 15.61], [1.979, 4.704, 17.506], [-0.035, 8.991, 17.447], [1.976, 7.647, 17.52], [-0.047, 0.515, 17.475], [-2.052, 4.764, 17.425], [-0.033, 3.34, 17.469], [-2.043, 7.573, 17.492], [-0.023, 6.18, 17.484], [0.025, 4.741, 19.488], [2.026, 3.312, 19.52], [0.027, 7.61, 19.482], [2.024, 6.174, 19.488], [0.012, 10.42, 19.469], [-1.988, 3.374, 19.512], [0.012, 1.928, 19.49], [-1.987, 6.158, 19.504], [-1.939, 4.768, 21.573], [0.062, 3.32, 21.515], [-1.947, 7.565, 21.542], [0.065, 6.187, 21.473], [2.068, 4.752, 21.498], [0.055, 9.01, 21.502], [2.064, 7.608, 21.504], [-3.959, 6.179, 21.481]]}}, {"contact_face": "(001)", "contact_strains_percent": [5.5, -0.5], "area_angstrom2": 91.1, "formula": "Ge112Ni64Zn48", "electron_barrier_eV": 0.38, "hole_barrier_eV": 0.27, "interface_energy_J_per_m2": 0.75, "k_mesh": [4, 2, 1], "largest_force_eV_per_angstrom": 0.027, "relaxation_settled": true, "thickest_mixed_layer_angstrom": 0.2, "contact_atoms": 112, "contact_atoms_over_3.6_angstrom_from_the_semiconductors": 68, "structure_from_the_learned_potential": {"lattice_angstrom": [[8.027, 0.0, 0.0], [0.0, 11.351, 0.0], [-2.02, 0.951, 41.654]], "species": ["Ni", "Ni", "Ni", "Ni", "Ni", "Ni", "Ni", "Ni", "Ni", "Ni", "Ni", "Ni", "Zn", "Zn", "Zn", "Zn", "Zn", "Zn", "Zn", "Zn", "Zn", "Zn", "Zn", "Zn", "Ni", "Ni", "Ni", "Ni", "Ni", "Ni", "Ni", "Ni", "Ni", "Ni", "Ni", "Ni", "Ge", "Ge", "Ge", "Ge", "Ge", "Ge", "Ge", "Ge", "Ni", "Ni", "Ge", "Ge", "Ge", "Ge", "Ge", "Ge", "Ge", "Ge", "Ge", "Ge", "Ge", "Ge", "Ge", "Ge", "Ge", "Ge", "Ge", "Ge", "Ge", "Ge", "Ge", "Ge", "Ge", "Ge", "Ge", "Ge", "Ge", "Ge", "Ge", "Ge", "Ge", "Ge", "Ge", "Ge", "Ge", "Ge", "Ge", "Ge", "Ge", "Ge", "Ge", "Ge", "Ge", "Ge", "Ge", "Ge", "Ge", "Ge", "Ge", "Ge", "Ge", "Ge", "Ge", "Ge", "Ge", "Ge", "Ge", "Ge", "Ge", "Ge", "Ge", "Ge", "Ge", "Ge", "Ge", "Ge", "Ge", "Ge", "Ge", "Ge", "Ge", "Ge", "Ge", "Ge", "Ge", "Ge", "Ge", "Ge", "Ge", "Ge", "Ge", "Ge", "Ge", "Ge", "Ge", "Ge", "Ge", "Ge", "Ge", "Ge", "Ge", "Ge", "Ge", "Ge", "Ge", "Ge", "Ni", "Ni", "Ge", "Ge", "Ge", "Ge", "Ge", "Ge", "Ge", "Ge", "Ni", "Ni", "Ni", "Ni", "Ni", "Ni", "Ni", "Ni", "Ni", "Ni", "Ni", "Ni", "Zn", "Zn", "Zn", "Zn", "Zn", "Zn", "Zn", "Zn", "Zn", "Zn", "Zn", "Zn", "Ni", "Ni", "Ni", "Ni", "Ni", "Ni", "Ni", "Ni", "Ni", "Ni", "Ni", "Ni", "Zn", "Zn", "Zn", "Zn", "Zn", "Zn", "Zn", "Zn", "Zn", "Zn", "Zn", "Zn", "Ni", "Ni", "Ni", "Ni", "Ni", "Ni", "Ni", "Ni", "Ni", "Ni", "Ni", "Ni", "Zn", "Zn", "Zn", "Zn", "Zn", "Zn", "Zn", "Zn", "Zn", "Zn", "Zn", "Zn"], "cartesian_positions_angstrom": [[0.954, 1.657, -18.804], [7.086, 7.338, -18.8], [5.084, 5.41, -18.785], [2.957, 11.086, -18.792], [1.056, 5.429, -18.781], [6.987, 11.106, -18.786], [3.06, 7.363, -18.761], [4.983, 1.686, -18.763], [5.008, 9.22, -18.74], [7.024, 3.545, -18.741], [3.033, 3.543, -18.737], [1.016, 9.224, -18.742], [2.919, 1.6, -17.286], [5.122, 7.279, -17.282], [4.945, 11.145, -17.283], [3.098, 5.471, -17.28], [7.118, 5.486, -17.26], [0.922, 11.162, -17.261], [1.082, 7.294, -17.255], [6.959, 1.616, -17.255], [1.0, 3.529, -17.221], [7.038, 9.209, -17.22], [3.009, 9.25, -17.167], [5.033, 3.573, -17.164], [2.986, 3.524, -15.829], [5.053, 9.204, -15.825], [0.988, 9.237, -15.794], [7.054, 3.561, -15.792], [4.825, 1.578, -15.617], [3.22, 7.258, -15.613], [1.179, 5.434, -15.576], [6.865, 11.111, -15.574], [7.215, 7.306, -15.529], [0.828, 1.628, -15.529], [2.771, 11.234, -15.511], [5.275, 5.558, -15.508], [3.228, 5.253, -14.306], [4.815, 10.929, -14.299], [6.811, 1.814, -14.292], [1.232, 7.489, -14.294], [5.214, 7.588, -14.218], [0.791, 10.888, -14.22], [7.258, 5.213, -14.22], [2.832, 1.913, -14.217], [4.99, 3.518, -14.116], [3.044, 9.201, -14.114], [1.944, 8.461, -12.081], [6.083, 2.786, -12.082], [3.93, 4.309, -12.081], [4.098, 9.983, -12.077], [1.998, 2.82, -12.03], [6.032, 8.498, -12.027], [0.027, 9.967, -12.025], [8.004, 4.286, -12.021], [5.951, 1.401, -10.057], [2.079, 7.077, -10.057], [4.1, 5.694, -10.06], [3.93, 11.368, -10.057], [6.095, 7.108, -10.028], [1.938, 1.433, -10.029], [7.974, 11.358, -10.024], [0.057, 5.682, -10.024], [6.016, 2.831, -8.044], [2.017, 8.506, -8.044], [4.022, 4.266, -8.045], [4.01, 9.94, -8.044], [6.022, 8.517, -8.022], [2.009, 2.842, -8.022], [8.027, 9.93, -8.025], [8.033, 4.256, -8.025], [6.02, 7.095, -6.02], [6.02, 1.419, -6.02], [2.007, 7.095, -6.02], [2.007, 1.419, -6.02], [0.0, 0.0, -6.02], [0.0, 5.676, -6.02], [4.013, 0.0, -6.02], [4.013, 5.676, -6.02], [0.0, 9.932, -4.013], [0.0, 4.257, -4.013], [4.013, 9.932, -4.013], [4.013, 4.257, -4.013], [2.007, 2.838, -4.013], [2.007, 8.514, -4.013], [6.02, 2.838, -4.013], [6.02, 8.514, -4.013], [2.007, 1.419, -2.007], [2.007, 7.095, -2.007], [6.02, 1.419, -2.007], [6.02, 7.095, -2.007], [4.013, 5.676, -2.007], [4.013, 0.0, -2.007], [0.0, 5.676, -2.007], [0.0, 0.0, -2.007], [4.013, 4.257, 0.0], [4.013, 9.932, 0.0], [0.0, 4.257, 0.0], [0.0, 9.932, 0.0], [6.02, 8.514, 0.0], [6.02, 2.838, 0.0], [2.007, 8.514, 0.0], [2.007, 2.838, 0.0], [6.02, 7.095, 2.007], [6.02, 1.419, 2.007], [2.007, 7.095, 2.007], [2.007, 1.419, 2.007], [0.0, 0.0, 2.007], [0.0, 5.676, 2.007], [4.013, 0.0, 2.007], [4.013, 5.676, 2.007], [0.0, 9.932, 4.013], [0.0, 4.257, 4.013], [4.013, 9.932, 4.013], [4.013, 4.257, 4.013], [2.007, 2.838, 4.013], [2.007, 8.514, 4.013], [6.02, 2.838, 4.013], [6.02, 8.514, 4.013], [2.007, 1.419, 6.02], [2.007, 7.095, 6.02], [6.02, 1.419, 6.02], [6.02, 7.095, 6.02], [4.013, 5.676, 6.02], [4.013, 0.0, 6.02], [0.0, 5.676, 6.02], [0.0, 0.0, 6.02], [0.069, 4.235, 8.022], [7.965, 9.934, 8.029], [4.083, 4.234, 8.022], [3.952, 9.933, 8.03], [1.938, 8.533, 8.021], [5.952, 8.532, 8.023], [6.083, 2.833, 8.031], [2.069, 2.833, 8.033], [0.025, 11.323, 10.037], [4.037, 11.321, 10.04], [5.991, 1.439, 10.04], [7.975, 5.631, 10.028], [3.963, 5.631, 10.027], [2.05, 7.136, 10.025], [1.978, 1.441, 10.044], [6.06, 7.137, 10.03], [1.009, 6.378, 12.081], [5.0, 6.401, 12.09], [2.832, 8.112, 12.214], [7.199, 4.655, 12.214], [3.171, 4.672, 12.218], [6.831, 8.119, 12.22], [5.291, 2.348, 12.261], [0.71, 10.425, 12.262], [4.724, 10.432, 12.269], [1.276, 2.346, 12.27], [3.24, 2.632, 13.528], [5.21, 4.401, 13.528], [0.799, 8.371, 13.53], [2.761, 10.152, 13.535], [6.78, 10.16, 13.542], [7.246, 2.618, 13.539], [4.812, 8.382, 13.548], [1.187, 4.401, 13.551], [7.024, 6.384, 13.749], [2.999, 6.394, 13.764], [5.009, 0.718, 13.828], [0.982, 0.708, 13.828], [5.015, 6.386, 15.137], [0.995, 6.393, 15.148], [2.995, 0.718, 15.197], [7.008, 0.715, 15.213], [6.93, 8.323, 15.232], [3.09, 4.452, 15.236], [7.1, 4.453, 15.236], [2.914, 8.329, 15.239], [0.894, 10.13, 15.266], [5.098, 2.65, 15.268], [1.085, 2.642, 15.27], [4.909, 10.137, 15.271], [3.011, 6.389, 16.703], [7.019, 6.389, 16.706], [0.99, 0.711, 16.738], [4.997, 0.716, 16.738], [4.962, 8.25, 16.75], [1.048, 4.524, 16.752], [5.062, 4.528, 16.758], [0.946, 8.254, 16.758], [2.936, 10.185, 16.775], [3.055, 2.596, 16.778], [6.954, 10.177, 16.778], [7.067, 2.599, 16.78], [1.02, 2.615, 18.285], [5.034, 2.613, 18.286], [3.033, 4.512, 18.283], [1.008, 6.386, 18.287], [7.049, 4.512, 18.284], [5.019, 6.391, 18.292], [2.982, 8.27, 18.28], [0.958, 10.166, 18.289], [6.992, 8.265, 18.283], [4.968, 10.164, 18.282], [2.988, 0.712, 18.297], [7.002, 0.713, 18.296], [1.014, 4.501, 19.827], [5.032, 4.498, 19.819], [3.02, 6.393, 19.822], [0.998, 8.272, 19.817], [7.04, 6.39, 19.824], [5.008, 8.279, 19.824], [2.982, 10.166, 19.822], [0.978, 0.717, 19.812], [6.989, 10.163, 19.812], [4.986, 0.713, 19.81], [3.003, 2.608, 19.814], [7.02, 2.612, 19.818], [0.981, 2.606, 21.355], [4.982, 2.609, 21.346], [3.013, 4.494, 21.34], [1.029, 6.392, 21.366], [7.028, 4.5, 21.353], [5.042, 6.381, 21.348], [3.019, 8.281, 21.36], [0.984, 10.168, 21.334], [7.044, 8.286, 21.352], [4.996, 10.177, 21.348], [2.971, 0.717, 21.357], [6.983, 0.704, 21.337]]}, "structure_relaxed_in_r2scan": {"lattice_angstrom": [[8.027, 0.0, 0.0], [0.0, 11.351, 0.0], [-2.022, 0.957, 41.682]], "species": ["Ni", "Ni", "Ni", "Ni", "Ni", "Ni", "Ni", "Ni", "Ni", "Ni", "Ni", "Ni", "Zn", "Zn", "Zn", "Zn", "Zn", "Zn", "Zn", "Zn", "Zn", "Zn", "Zn", "Zn", "Ni", "Ni", "Ni", "Ni", "Ni", "Ni", "Ni", "Ni", "Ni", "Ni", "Ni", "Ni", "Ge", "Ge", "Ge", "Ge", "Ge", "Ge", "Ge", "Ge", "Ni", "Ni", "Ge", "Ge", "Ge", "Ge", "Ge", "Ge", "Ge", "Ge", "Ge", "Ge", "Ge", "Ge", "Ge", "Ge", "Ge", "Ge", "Ge", "Ge", "Ge", "Ge", "Ge", "Ge", "Ge", "Ge", "Ge", "Ge", "Ge", "Ge", "Ge", "Ge", "Ge", "Ge", "Ge", "Ge", "Ge", "Ge", "Ge", "Ge", "Ge", "Ge", "Ge", "Ge", "Ge", "Ge", "Ge", "Ge", "Ge", "Ge", "Ge", "Ge", "Ge", "Ge", "Ge", "Ge", "Ge", "Ge", "Ge", "Ge", "Ge", "Ge", "Ge", "Ge", "Ge", "Ge", "Ge", "Ge", "Ge", "Ge", "Ge", "Ge", "Ge", "Ge", "Ge", "Ge", "Ge", "Ge", "Ge", "Ge", "Ge", "Ge", "Ge", "Ge", "Ge", "Ge", "Ge", "Ge", "Ge", "Ge", "Ge", "Ge", "Ge", "Ge", "Ge", "Ge", "Ge", "Ge", "Ni", "Ni", "Ge", "Ge", "Ge", "Ge", "Ge", "Ge", "Ge", "Ge", "Ni", "Ni", "Ni", "Ni", "Ni", "Ni", "Ni", "Ni", "Ni", "Ni", "Ni", "Ni", "Zn", "Zn", "Zn", "Zn", "Zn", "Zn", "Zn", "Zn", "Zn", "Zn", "Zn", "Zn", "Ni", "Ni", "Ni", "Ni", "Ni", "Ni", "Ni", "Ni", "Ni", "Ni", "Ni", "Ni", "Zn", "Zn", "Zn", "Zn", "Zn", "Zn", "Zn", "Zn", "Zn", "Zn", "Zn", "Zn", "Ni", "Ni", "Ni", "Ni", "Ni", "Ni", "Ni", "Ni", "Ni", "Ni", "Ni", "Ni", "Zn", "Zn", "Zn", "Zn", "Zn", "Zn", "Zn", "Zn", "Zn", "Zn", "Zn", "Zn"], "cartesian_positions_angstrom": [[0.964, 1.657, -18.797], [7.08, 7.342, -18.793], [5.082, 5.406, -18.791], [2.962, 11.082, -18.794], [1.051, 5.419, -18.778], [6.993, 11.097, -18.781], [3.058, 7.374, -18.756], [4.987, 1.69, -18.759], [5.009, 9.212, -18.734], [7.03, 3.538, -18.748], [3.031, 3.531, -18.735], [1.011, 9.221, -18.746], [2.917, 1.59, -17.269], [5.126, 7.268, -17.267], [4.939, 11.151, -17.285], [3.105, 5.475, -17.287], [7.118, 5.48, -17.257], [0.925, 11.157, -17.251], [1.083, 7.289, -17.253], [6.96, 1.611, -17.252], [1.004, 3.523, -17.198], [7.036, 9.205, -17.195], [3.0, 9.256, -17.153], [5.04, 3.575, -17.157], [3.006, 3.541, -15.825], [5.033, 9.217, -15.821], [0.991, 9.222, -15.777], [7.048, 3.549, -15.778], [4.821, 1.594, -15.607], [3.222, 7.272, -15.61], [1.202, 5.431, -15.568], [6.835, 11.108, -15.561], [7.229, 7.298, -15.517], [0.813, 1.625, -15.509], [2.756, 11.211, -15.47], [5.283, 5.53, -15.475], [3.22, 5.276, -14.284], [4.819, 10.949, -14.281], [6.819, 1.795, -14.269], [1.222, 7.467, -14.271], [5.218, 7.586, -14.233], [0.766, 10.892, -14.23], [7.273, 5.22, -14.231], [2.826, 1.915, -14.231], [4.973, 3.502, -14.06], [3.058, 9.182, -14.06], [1.942, 8.444, -12.073], [6.09, 2.771, -12.073], [3.917, 4.324, -12.067], [4.115, 9.997, -12.066], [2.003, 2.825, -12.036], [6.03, 8.5, -12.036], [0.034, 9.958, -12.03], [7.998, 4.283, -12.029], [5.949, 1.4, -10.045], [2.082, 7.076, -10.044], [4.104, 5.696, -10.045], [3.927, 11.371, -10.046], [6.1, 7.106, -10.026], [1.931, 1.429, -10.026], [7.968, 11.357, -10.026], [0.062, 5.682, -10.025], [6.017, 2.835, -8.039], [2.012, 8.511, -8.039], [4.024, 4.259, -8.04], [4.005, 9.936, -8.04], [6.023, 8.521, -8.023], [2.006, 2.845, -8.023], [8.025, 9.932, -8.025], [8.03, 4.255, -8.025], [6.02, 7.095, -6.02], [6.02, 1.419, -6.02], [2.007, 7.095, -6.02], [2.007, 1.419, -6.02], [0.0, 0.0, -6.02], [0.0, 5.676, -6.02], [4.013, 0.0, -6.02], [4.013, 5.676, -6.02], [0.0, 9.932, -4.013], [0.0, 4.257, -4.013], [4.013, 9.932, -4.013], [4.013, 4.257, -4.013], [2.007, 2.838, -4.013], [2.007, 8.514, -4.013], [6.02, 2.838, -4.013], [6.02, 8.514, -4.013], [2.007, 1.419, -2.007], [2.007, 7.095, -2.007], [6.02, 1.419, -2.007], [6.02, 7.095, -2.007], [4.013, 5.676, -2.007], [4.013, 0.0, -2.007], [0.0, 5.676, -2.007], [0.0, 0.0, -2.007], [4.013, 4.257, 0.0], [4.013, 9.932, 0.0], [0.0, 4.257, 0.0], [0.0, 9.932, 0.0], [6.02, 8.514, 0.0], [6.02, 2.838, 0.0], [2.007, 8.514, 0.0], [2.007, 2.838, 0.0], [6.02, 7.095, 2.007], [6.02, 1.419, 2.007], [2.007, 7.095, 2.007], [2.007, 1.419, 2.007], [0.0, 0.0, 2.007], [0.0, 5.676, 2.007], [4.013, 0.0, 2.007], [4.013, 5.676, 2.007], [0.0, 9.932, 4.013], [0.0, 4.257, 4.013], [4.013, 9.932, 4.013], [4.013, 4.257, 4.013], [2.007, 2.838, 4.013], [2.007, 8.514, 4.013], [6.02, 2.838, 4.013], [6.02, 8.514, 4.013], [2.007, 1.419, 6.02], [2.007, 7.095, 6.02], [6.02, 1.419, 6.02], [6.02, 7.095, 6.02], [4.013, 5.676, 6.02], [4.013, 0.0, 6.02], [0.0, 5.676, 6.02], [0.0, 0.0, 6.02], [0.076, 4.234, 8.014], [7.955, 9.936, 8.025], [4.09, 4.233, 8.014], [3.942, 9.936, 8.026], [1.929, 8.537, 8.013], [5.942, 8.536, 8.015], [6.09, 2.834, 8.027], [2.076, 2.834, 8.027], [0.021, 11.328, 10.035], [4.034, 11.329, 10.036], [5.995, 1.44, 10.038], [7.965, 5.628, 10.017], [3.952, 5.628, 10.015], [2.065, 7.147, 10.017], [1.98, 1.443, 10.04], [6.076, 7.144, 10.02], [1.01, 6.381, 12.037], [5.002, 6.4, 12.042], [2.835, 8.12, 12.207], [7.201, 4.648, 12.205], [3.178, 4.66, 12.209], [6.84, 8.124, 12.213], [5.314, 2.348, 12.264], [0.69, 10.418, 12.261], [4.708, 10.423, 12.265], [1.298, 2.348, 12.268], [3.272, 2.619, 13.508], [5.224, 4.405, 13.504], [0.792, 8.366, 13.521], [2.729, 10.162, 13.499], [6.744, 10.165, 13.505], [7.284, 2.613, 13.515], [4.801, 8.374, 13.534], [1.208, 4.404, 13.52], [7.029, 6.383, 13.746], [3.01, 6.391, 13.756], [5.0, 0.712, 13.822], [0.983, 0.707, 13.82], [5.02, 6.382, 15.111], [1.002, 6.386, 15.117], [2.993, 0.711, 15.185], [7.006, 0.711, 15.191], [6.926, 8.326, 15.216], [3.099, 4.451, 15.223], [7.107, 4.451, 15.224], [2.909, 8.33, 15.221], [0.894, 10.122, 15.267], [5.107, 2.658, 15.262], [1.095, 2.651, 15.265], [4.91, 10.127, 15.273], [3.012, 6.392, 16.701], [7.022, 6.392, 16.7], [0.987, 0.715, 16.73], [4.999, 0.72, 16.727], [4.964, 8.234, 16.741], [1.05, 4.535, 16.745], [5.06, 4.537, 16.752], [0.95, 8.237, 16.744], [2.942, 10.18, 16.768], [3.054, 2.595, 16.765], [6.961, 10.177, 16.77], [7.066, 2.596, 16.767], [1.021, 2.623, 18.287], [5.034, 2.619, 18.288], [3.034, 4.506, 18.289], [1.009, 6.387, 18.302], [7.049, 4.508, 18.285], [5.022, 6.39, 18.308], [2.983, 8.276, 18.289], [0.959, 10.157, 18.287], [6.995, 8.271, 18.289], [4.972, 10.159, 18.279], [2.99, 0.712, 18.298], [7.003, 0.712, 18.301], [1.01, 4.504, 19.844], [5.032, 4.498, 19.837], [3.016, 6.392, 19.828], [0.997, 8.274, 19.83], [7.039, 6.388, 19.831], [5.008, 8.285, 19.832], [2.986, 10.175, 19.833], [0.984, 0.716, 19.807], [6.99, 10.168, 19.826], [4.988, 0.71, 19.809], [3.005, 2.604, 19.822], [7.022, 2.612, 19.822], [0.984, 2.6, 21.365], [4.987, 2.599, 21.359], [3.013, 4.495, 21.348], [1.026, 6.399, 21.388], [7.029, 4.499, 21.364], [5.041, 6.39, 21.363], [3.016, 8.282, 21.371], [0.983, 10.175, 21.341], [7.041, 8.282, 21.367], [4.994, 10.181, 21.358], [2.973, 0.721, 21.377], [6.985, 0.712, 21.351]]}}], "notes_on_the_results": {"notes": ["at hole barriers under 0.02 eV the Fermi level is inside r²SCAN's own valence band, whose holes may hold the barrier up", "in 1 of its 4 cells the two crystals have mixed, so the interface isn't abrupt: the barrier there is that of the mixed layer found, and not of the contact's own crystal and face, and the interface energy includes the heat of that reaction, as far as this thin cell and short search let it go", "the search could add or remove atoms at the chemical potentials given, as if from a reservoir, and the interface energy includes what that gained; had the two crystals been their only source, with pure elements left over, the same cells would give 0.89 J/m², or less if those elements reacted in turn"]}, "run_times": ["structure search with the learned potential PET-MAD, 8 runs (108 to 228 atoms): 477 to 1,609 s each on 16 vCPUs (AMD EPYC).", "r²SCAN relaxation in our DFT code, 3 runs (108 to 170 atoms): 136 to 289 s each on 16 vCPUs (Intel Xeon).", "r²SCAN single point in our DFT code (170 atoms): 753 s on 60 vCPUs (AMD EPYC).", "r²SCAN single point in our DFT code, 2 runs (108 to 109 atoms): 159 to 221 s each on 16 vCPUs (AMD EPYC).", "r²SCAN relaxation in our DFT code (224 atoms): 212 s on 60 vCPUs (Intel Xeon).", "r²SCAN single point in our DFT code (224 atoms): 255 s on 60 vCPUs (AMD EPYC)."]}